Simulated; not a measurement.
{"formula": "KRh2Se4", "space_group": "P2/m", "property": "orbital make-up of the electronic states", "method": {"name": "r²SCAN+rVV10, with Löwdin's projections of the states", "program": "our DFT code", "known_error": "In our tests on 61 crystals, our DFT code and VASP agreed within 0.05 eV on a centre and 1 point on a share nine times in ten, but another choice of orbitals often changes a share by 10 to 60% of itself, and typically moves a centre by 0.1 eV, or by 0.3 for an early metal's d and 0.7 for a metal's p."}, "notes": ["Our DFT code projects the states on free atoms' orbitals, made orthogonal by Löwdin's method, and our own script averages over energy, so counts and shares are approximate.", "A shell's centre is the mean energy of the middle 80% of its filled states, over all its element's atoms, and its marks are the means around their 10% and 90% points. Its count includes its share of the bonds, so a formally empty shell has one too.", "Energies are from the Fermi level, and states are counted down to −12 eV, or −17 for K 3p and Se 4p. A shell may have gaps between its marks, so its centre is a mean and needn't be a level. Weight in a distant band can pull a mark far out, and the centre too.", "Densities of states are of both spins, and are converged to about 5%, except beside narrow peaks and in dips. Those at the Fermi level are averaged over about 0.1 eV, so beside a steep edge they take in its tail.", "The empty d shell of K isn't projected on, though those of Ca, Sr and Ba are. So the other atoms' figures take in part of that weight, and can read up to about a fifth higher than they would beside one of those three.", "The rest of the states lies in shells that aren't named, such as most elements' outer s, or in no orbital, as between the atoms. Most metals' empty p shells aren't projected on, so their neighbours' counts and shares take in part of that weight.", "These states are calculated without spin–orbit coupling, which would split Se 4p."], "structure": {"cell": {"a": 6.144, "b": 3.751, "c": 7.63, "beta": 90.99}, "sites": [["K", "1a", 0, 0, 0], ["Rh", "1c", 0, 0, 0.5], ["Rh", "1h", 0.5, 0.5, 0.5], ["Se", "2m", 0.3493, 0, 0.6758], ["Se", "2n", 0.1547, 0.5, 0.3284]], "relaxed_in": "r²SCAN+rVV10", "starting_structure": "a calculated one, made by putting other elements into a structure from the Materials Project or the Crystallography Open Database and relaxing it with the learned potential PET-OMat"}, "values": {"filled_shells": {"K 3p": {"electrons_per_atom": 6.0, "centre_eV": -14.11, "lower_mark_eV": -14.3, "upper_mark_eV": -13.7}, "Rh 4d": {"electrons_per_atom": 7.9, "centre_eV": -2.35, "lower_mark_eV": -4.6, "upper_mark_eV": -0.5}, "Se 4p": {"electrons_per_atom": 4.4, "centre_eV": -2.95, "lower_mark_eV": -5.0, "upper_mark_eV": -0.5}}, "states_at_the_fermi_level_per_eV_per_atom": 0.78, "mean_states_per_eV_per_atom_in_ranges_from_the_fermi_level": {"−1.5 to 0 eV": 1.15, "−0.3 to 0 eV": 1.11, "0 to 0.3 eV": 0.48, "0 to 1.5 eV": 0.1}, "shares_at_the_fermi_level_percent": {"Se 4p": 60, "Rh 4d": 37, "the rest": 3}, "states_at_the_fermi_level_per_eV_per_atom_of_its_element": {"Rh 4d": 1.01, "Se 4p": 0.82}}, "ground_state": {"method": "r²SCAN+rVV10", "program": "our DFT code", "energy_above_hull_meV_per_atom": 72, "magnetic_order": "none"}, "notes_on_the_results": {"notes": ["Within 1.5 eV of the Fermi level the density of states, per eV and atom and averaged over about 0.1 eV, is highest (1.67) at −1.40 eV. It stays above half of that from −1.58 to −0.03 eV, which reaches beyond those 1.5 eV. Unaveraged, it is under 0.002, as in a gap or a very light band, from about +0.28 to +1.43 eV."]}, "run_times": {"this_property": ["Our DFT code, r²SCAN+rVV10 single point with density of states (7 atoms, 300 k-points, 1,782-point k-mesh for the density of states): 19 s on 16 vCPUs (AMD EPYC)."]}}